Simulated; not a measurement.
{"formula": "KNaNpO3", "space_group": "P2_1/m", "property": "relaxed structure and formation energy", "method": {"name": "r²SCAN", "program": "dft", "known_error": "On compounds of Pa to Cm in our tests, with or without rVV10, it missed over 50 measured formation enthalpies by 0.07 to 0.08 eV per atom and 147 volumes by 2.2% on average."}, "notes": ["A learned potential took the relaxation's first steps, and DFT finished it. No distortion of lower symmetry was looked for, except any that an order of spins or orbitals brings, so the crystal may be unstable against one.", "The values with spin–orbit coupling rest on a further run, with no atom moved and the spins started along c. All the others leave it out. With Pa to Cm we haven't tested the coupling's effect on the formation energy against measurement, and it can differ much between functionals and between programs.", "The hull is built from a list of measured and predicted phases of these elements, in the same method. Most of those were relaxed by a learned potential and then loosely by DFT, which in a few left the potential's cell as it was.", "In our tests the cohesive energies of Th to Cm missed by up to 1 eV per atom.", "A label such as O1 counts that element's sites, in the structure's order.", "The formation energy is relative to bcc K, bcc Na, α-Np and O₂ molecules.", "Our list of phases has no other structure of this formula, so none was compared.", "A partly filled 5f shell has several states in r²SCAN, and a calculation can end in one that is up to 0.1 eV per atom above the lowest, with another gap and another ranking of the magnetic orders.", "The moments on neptunium are the spins alone, without the orbital moment, which opposes the spin and is usually as large or larger. The real moments on neptunium, and their order, may be quite different, or they may vanish.", "Neptunium has no stable isotope, so this crystal is radioactive.", "r²SCAN can choose the wrong magnetic order, or give one to a crystal that really has none."], "caution": "Some of these results are doubtful; see the notes after them.", "values": {"formation_energy_eV_per_atom": -2.589, "energy_above_hull_meV_per_atom": null, "cohesive_energy_eV_per_atom": 5.06, "band_gap_eV": 1.07, "gap_is_direct": true, "least_direct_gap_eV": 1.07, "density_g_per_cm3": 5.84, "volume_Å3_per_atom": 16.46, "magnetic_order": "ferromagnetic", "kind_of_order_is_decided_in_this_method": false, "net_moment_μB_per_formula_unit": 3.0, "formation_energy_with_spin_orbit_eV_per_atom": -2.59, "band_gap_with_spin_orbit_eV": 1.02, "dimensions_of_bonding": 3, "is_polar": false, "nearest_neighbours_Å": {"Np–O": 2.07, "Na–O": 2.38, "K–O": 2.64}, "neighbours": {"K": "6 O (2 at 2.64, 1 at 2.70 and 3 at 2.90 Å)", "Na": "5 O (2 at 2.38, 1 at 2.49 and 2 at 2.63 Å) [NaO₅ square pyramid]", "Np": "6 O at 2.07 to 2.36 Å [NpO₆ octahedron, uneven bonds, angles 79 to 101°]", "O1": "1 Np at 2.07 Å, 2 Na at 2.38 Å and 2 K at 2.64 Å", "O2": "2 Np at 2.28 Å, 3 Na (1 at 2.49 and 2 at 2.63 Å) and 1 K at 2.70 Å", "O3": "3 Np (1 at 2.35 and 2 at 2.36 Å) and 3 K at 2.90 Å"}, "shortest_distances_of_other_pairs_Å": {"Na–Np": 3.34, "K–Na": 3.43, "Na–Na": 3.48, "K–K": 3.52, "Np–Np": 3.52, "K–Np": 3.73}, "lowest_mixture_of_other_formulas": null, "energy_above_that_mixture_meV_per_atom": null}, "structure": {"cell": {"a": 6.613, "b": 3.524, "c": 8.475, "beta": 91.19}, "sites": [["K", "2e", 0.0646, 0.25, 0.3245], ["Na", "2e", 0.7269, 0.25, 0.0114], ["Np", "2e", 0.4328, 0.25, 0.6797], ["O", "2e", 0.1757, 0.25, 0.815], ["O", "2e", 0.4287, 0.25, 0.187], ["O", "2e", 0.6808, 0.25, 0.4848]], "relaxed_in": "r²SCAN", "before_relaxation": {"source": "a calculated one from the Alexandria database", "space_group": "P2_1/m", "cell": {"a": 6.762, "b": 3.499, "c": 8.587, "beta": 92.83}, "sites": [["K", "2e", 0.0608, 0.25, 0.3212], ["Na", "2e", 0.7089, 0.25, 0.0173], ["Np", "2e", 0.4392, 0.25, 0.6736], ["O", "2e", 0.1944, 0.25, 0.8076], ["O", "2e", 0.4233, 0.25, 0.1914], ["O", "2e", 0.6791, 0.25, 0.4897]]}}, "notes_on_the_results": {"notes": ["A run with spin–orbit coupling can settle in several states, so it was started both afresh and from the saved density of a run without the coupling. The start from the density gives the values with the coupling, since it ended 128 meV per Np atom below the fresh start, which had a gap of 0.95 eV. These starts can't rule out a still lower state. Each run that read the density was on the DFT code, and its time includes a repeat of the run that saved it.", "Through its 5 O, Na shares edges with 4 Na and 3 Np, and corners with 2 Np. Through its 6 O, Np shares edges with 3 Na and 4 Np, and corners with 2 Na. That count leaves out K.", "The magnetic order is undecided, since the lowest states are too close to rank with confidence.", "The band gap is direct, at the zone-boundary point k = (0.5, 0, −0.5). Both edges of the gap belong to the majority spin. The valence bands are as high at the zone-boundary point k = (0, 0, 0.5), to within 0.01 eV. r²SCAN puts the filled 5f levels of neptunium too high and the empty ones too low, so the real gap may be much wider than r²SCAN's, as it was by 1.5 to 2 eV in our tests of three dioxides. Here k is in the reciprocal axes of the conventional cell."]}, "run_times": {"relaxation_and_ground_state": ["The learned potential PET-OMat, first guess at the structure, which DFT may not use (12 atoms): 14 s on 4 vCPUs (AMD EPYC).", "r²SCAN single point, 10 runs: from 16 s (12 atoms, 48 k-points, light settings) to 1.7 min (12 atoms, 72 k-points, spin-polarised, light settings) on 4 vCPUs (Intel Xeon), summing to 11 min.", "r²SCAN single point, 11 runs (spin-polarised): from 18 s (24 atoms, 30 k-points, light settings) to 2.3 min (48 atoms, 12 k-points, light settings) on 16 vCPUs (Intel Xeon), summing to 14 min.", "r²SCAN relaxation (12 atoms, 100 k-points, spin-polarised, 10 steps): 3.5 min on 16 vCPUs (Intel Xeon).", "r²SCAN single point with band energies, 2 runs (12 atoms, 216 k-points, spin-polarised): 86 s (bands at 46 k-points) and 99 s (bands at 118 k-points) on 16 vCPUs (Intel Xeon).", "r²SCAN single point with band energies (12 atoms, 36 k-points, bands at 19 k-points, spin-polarised): 74 s on 4 vCPUs (Intel Xeon).", "r²SCAN+SOC single point with band energies, 2 runs (12 atoms, 36 k-points): 95 s (bands at 19 k-points) and 6.5 min (with a search for the band edges over many further k-points) on 16 vCPUs (Intel Xeon).", "r²SCAN+SOC single point with band energies (12 atoms, 36 k-points, bands at 19 k-points): 4.7 min on 4 vCPUs (Intel Xeon).", "Together these used 8.8 vCPU-hours."]}}